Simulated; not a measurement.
{"series": "Loss of X from Hf(NH2)3X as a radical, in the gas", "what_changes": "the ligand X", "about": "These values are gathered from the members' own records, and the series may have further members that aren't given here. A pair of members is compared in the methods that have both. The methods disagree on it if two put it in opposite orders, each by more than any stated margin, and it's otherwise too close to tell if one is within that margin. Signs are counted likewise. A percentage is null where the mean size is within the margin. Agreement between methods doesn't show that they're right.", "quantities": [{"quantity": "the reaction's enthalpy at 298 K, in kJ/mol", "methods_and_checks": ["Single points, in Gaussian bases, on PBE0-D3(BJ) structures, with shared vibrational and spin–orbit terms. CCSD(T) is in a triple-zeta basis, with MP2's correction to quadruple zeta. A member may never have been made. The check that follows covers only the members that are marked as within it. On 30 measured transition metals' bond enthalpies (nearly all to F, Cl or methyl, and none of them to Zr or Hf), ωB97M-V is off by a mean of 18 kJ/mol (4.8%), and passes the marks that were set beforehand."], "members": [{"member": "HfCl(NH2)3 (X = Cl)", "ωB97M-V": 535.0, "PBE0-D3(BJ)": 522.8, "r²SCAN-D4": 527.1, "ωB97M(2)": 530.8, "CCSD(T)": 527.3}, {"member": "Hf(NH2)4 (X = NH2, amido)", "ωB97M-V": 444.5, "PBE0-D3(BJ)": 424.6, "r²SCAN-D4": 418.1, "ωB97M(2)": 443.8, "CCSD(T)": 439.9}, {"member": "Hf(NH2)3(NMe2) (X = NMe2, dimethylamido)", "note": "In PBE0-D3(BJ), Hf(NH2)3(NMe2) keeps 1 stray imaginary mode, of up to 50i cm⁻¹, which pushing the atoms that way didn't remove.", "ωB97M-V": 387.2, "PBE0-D3(BJ)": 368.1, "r²SCAN-D4": 359.4, "ωB97M(2)": 393.9, "CCSD(T)": 393.2}], "agreement": {"margin": 4.0, "all methods": {"on_each_member's_sign": {"agree": 3, "disagree": 0}, "on_each_pair's_order": {"agree": 3, "disagree": 0}}, "PBE0-D3(BJ) against ωB97M-V": {"on_each_member's_sign": {"agree": 3, "disagree": 0}, "on_each_pair's_order": {"agree": 3, "disagree": 0}, "mean_difference": -17.1, "mean_absolute_difference_as_percent_of_the_mean_size": 3.7, "mean_absolute_difference_in_changes_between_members_as_percent_of_their_mean_size": 5.2}, "r²SCAN-D4 against ωB97M-V": {"on_each_member's_sign": {"agree": 3, "disagree": 0}, "on_each_pair's_order": {"agree": 3, "disagree": 0}, "mean_difference": -20.7, "mean_absolute_difference_as_percent_of_the_mean_size": 4.5, "mean_absolute_difference_in_changes_between_members_as_percent_of_their_mean_size": 13.5}, "ωB97M(2) against ωB97M-V": {"on_each_member's_sign": {"agree": 3, "disagree": 0}, "on_each_pair's_order": {"agree": 3, "disagree": 0}, "mean_difference": 0.6, "mean_absolute_difference_as_percent_of_the_mean_size": 0.8, "mean_absolute_difference_in_changes_between_members_as_percent_of_their_mean_size": 7.4}, "CCSD(T) against ωB97M-V": {"on_each_member's_sign": {"agree": 3, "disagree": 0}, "on_each_pair's_order": {"agree": 3, "disagree": 0}, "mean_difference": -2.1, "mean_absolute_difference_as_percent_of_the_mean_size": 1.3, "mean_absolute_difference_in_changes_between_members_as_percent_of_their_mean_size": 9.3}}}, {"quantity": "the length of the bond that breaks, in Å", "methods_and_checks": ["Relaxed in PBE0-D3(BJ), in the DFT code. On 33 measured gas-phase bond lengths, PBE0-D3(BJ) is off by a mean of 0.009 Å (0.5%), and passes the marks that were set beforehand."], "members": [{"member": "HfCl(NH2)3 (X = Cl)", "PBE0-D3(BJ)": 2.369}, {"member": "Hf(NH2)4 (X = NH2, amido)", "PBE0-D3(BJ)": 2.033}, {"member": "Hf(NH2)3(NMe2) (X = NMe2, dimethylamido)", "PBE0-D3(BJ)": 2.018}]}]}